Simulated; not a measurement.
{"material": "HfO2 with Pb on 9.38% of the cation sites and compensating vacancies on 4.69% of the O sites, stress-free", "series": ["HfO2 with 3 X on cation sites and 3 anion vacancies, in a cell of 32 formula units, stress-free: the element X changes", "Fluorite oxides with 3 Pb on cation sites and 3 anion vacancies, in a cell of 32 formula units, stress-free: the host changes", "HfO2 with n Pb on cation sites and n anion vacancies, in a cell of 32 formula units, stress-free: the number n changes"], "method": "Plane-wave PAW DFT in our DFT code, with static nuclei, in a neutral periodic cell of 32 formula units, Hf29Pb3O61. Structures were searched with the learned potential PET-MAD, which also proposed the steps, and relaxed on r²SCAN+rVV10's forces at the k-point (¼, ¼, ¼). Values in r²SCAN, PBEsol and LDA are each relaxed again in that functional, on its own lattice, and HSE06's are single points on the r²SCAN+rVV10 structures. Energies, gaps and charges are taken on four k-points that include Γ, after a search for lower electronic states, which also tries spin in the main method, and in the others if the gap is narrow. A gap is between the last filled and the first empty level there, a defect's included. The smooth cutoff is centred at 570 eV, or 510 eV in HSE06. The cell's edges are free and its angles held. The polar phase's long axis is a, its polar and spacer layers alternate along b, and its polar axis is c. Space groups are those of the pure oxides. The starting state was tested for a plateau by relaxing its atoms further, towards 0.001 eV/Å, and then its cell if they moved, and any fall of over 0.5 meV per formula unit was kept. The reversed states and any minimum on a route weren't tested so. The cations are in one fixed quasi-random arrangement. Coordinations are Hoppe's effective ones, with their weighted bond lengths. The dopants' and vacancies' sites aren't searched again in the reversed state, so it can differ in energy. Uniform reversal is a climbing elastic band on which the rows of anions along c are held in step, as is the ions' net shift along a and b. The atoms are otherwise free. A barrier is its top over the starting state. That top wasn't tested for a second unstable direction, so a lower way may lie beside it. The polarisation is half the charge that a reversal moves along c, by Berry phases. Those phases, and the images' and the reversed state's energies, are at (¼, ¼, ¼). The steepest slope is the field along c at which the band's own path would run downhill throughout. Nothing is relaxed in a field, so it only estimates the intrinsic coercive field. Real films switch by nuclei and moving walls, at lower fields. The free path holds no atoms, and its barrier depends on the cell's size. It was searched with PET-MAD, on which its way between the saddles rests. The other methods have only the saddle that is highest in the main one.", "known_errors": ["The checks against measurements give mean differences, for r²SCAN+rVV10 unless another method is named. Our marks were set beforehand. A value's is in brackets, and changes between compositions or stresses have to be within 50% of their size, with 80% going the right way.", "The polarisation by the tetragonal route, against spontaneous ones inferred from Y-doped HfO2 films: 12% off on 3 values (mark 20%). This met our marks.", "That polarisation, against √3 times the remanent one of (111) HfO2 films with Ce, Y or Zr: 2.1 times as large on 5 values (mark 20%); the changes are 46% off; 2 of 2 go the right way. This missed our marks. A remanent value counts only the part of a film that is polar and switches.", "The steepest slope of a uniform reversal's energy against its polarisation, on the route where it's least, against the coercive fields along c of (111) HfO2 films with Ce, Y or Zr: 7.7 times as large on 5 values (mark 50%). This missed our marks. Films switch by nuclei and moving walls.", "Barriers have no measured values. Other dopants weren't checked, nor the effects of vacancies or strain.", "VASP's r²SCAN+rVV10 differs by 4% on 22 barriers (of 74 meV per formula unit on average).", "In undoped crystals, on 24 barriers (of 106 meV per formula unit on average), the differences from the RPA are 5% for r²SCAN+rVV10, 7% for r²SCAN, 5% for PBEsol, 9% for LDA and 12% for HSE06.", "The free path is searched twice, the second time harder, and the lower sound one is kept. ", "Our DFT code warns that the Berry phases' mesh is coarse, but 2×2×4 k-points changed 15 polarisations by 0.3% at most.", "Another quasi-random arrangement of the dopants changed 48 uniform barriers by 11% on average, and 37 meV per formula unit at most."], "starting_state": {"r²SCAN+rVV10": {"a_b_c_A": [5.282, 5.009, 5.107], "volume_per_cation_site_A3": 33.78, "by_element": {"Pb": {"coordination": 5.6, "bond_A": 2.42, "bader_charge_e": 1.36}, "Hf": {"coordination": 6.4, "bond_A": 2.119, "bader_charge_e": 2.72}, "O": {"coordination": 3.2, "bond_A": 2.125, "bader_charge_e": -1.36}}, "mean_anion_shifts_from_fluorite_A": {"tetragonal_along_a": 0.36, "polar_along_c": 0.277, "antipolar_along_c": 0.291}}, "gap_eV": {"r²SCAN+rVV10": 3.31, "HSE06": 4.07}}, "uniform_reversal": {"by the tetragonal structure": {"motion": "The threefold oxygens go back through their fluorite sites, and the same layers end polar.", "no_band_to_a_reversed_state": "In r²SCAN+rVV10 the reversed state relaxed to a structure nearer to the tetragonal phase. It ended 0.45 Å rms from the pure tetragonal phase, with 8 atoms over 0.7 Å from its sites, and 25% of the way to the polar phase."}, "with the layers changing roles": {"motion": "The spacer layers turn polar as the polar ones turn into spacers. Halfway is the Pbcn structure, or the tetragonal one where the antipolar shift vanishes.", "barrier_meV_per_formula_unit": {"r²SCAN+rVV10": 68.5, "r²SCAN": 65.5, "PBEsol": 58.1, "LDA": 59.2, "HSE06": 57.6}, "polarisation_uC_per_cm2": {"r²SCAN+rVV10": 43.1, "r²SCAN": 40.4, "PBEsol": 42.7, "LDA": 44.4}, "steepest_slope_as_a_field_there_and_back_MV_per_cm": {"r²SCAN+rVV10": [10.0, 5.2], "r²SCAN": [9.6, 5.6], "PBEsol": [8.7, 4.1], "LDA": [4.1]}, "reversed_state's_energy_meV_per_formula_unit": {"r²SCAN+rVV10": 53.3, "r²SCAN": 48.7, "PBEsol": 46.7, "LDA": 51.2}, "antipolar_shift_near_halfway_A": {"r²SCAN+rVV10": 0.08, "r²SCAN": 0.08, "PBEsol": 0.07, "LDA": 0.06}, "r²SCAN+rVV10": {"anions'_mean_travel_against_the_cations_A": 0.495, "effective_charge_of_an_anion_over_that_travel_e": -1.93, "images": {"charge_switched_uC_per_cm2": [0.0, -0.6, 0.4, 0.9, 0.6, 1.8, 4.4, 8.1, 15.6, 22.7, 28.8, 36.4, 42.8, 51.8, 60.5, 64.7, 71.5, 76.0, 81.1, 86.2], "energy_meV_per_formula_unit": [0.0, 0.1, 0.1, 0.3, 0.1, 0.7, 3.6, 10.8, 26.3, 38.8, 45.5, 49.7, 55.9, 61.6, 67.5, 68.3, 65.6, 61.6, 56.1, 53.3], "largest_force_left_eV_per_A": 0.13}}, "top": {"r²SCAN+rVV10": {"a_b_c_A": [5.202, 5.111, 5.109], "volume_per_cation_site_A3": 33.96, "by_element": {"Pb": {"coordination": 5.8, "bond_A": 2.42, "bader_charge_e": 1.37}, "Hf": {"coordination": 6.3, "bond_A": 2.122, "bader_charge_e": 2.72}, "O": {"coordination": 3.2, "bond_A": 2.131, "bader_charge_e": -1.36}}, "mean_anion_shifts_from_fluorite_A": {"tetragonal_along_a": 0.271, "polar_along_c": -0.088, "antipolar_along_c": 0.135}}, "gap_eV": {"r²SCAN+rVV10": 3.44, "HSE06": 4.18}}}, "across the cation planes": {"motion": "The threefold oxygens go on through a plane of cations, by the Pbcm structure. That moves charge the opposite way to the other two routes.", "barrier_meV_per_formula_unit": {"r²SCAN+rVV10": 128.4, "r²SCAN": 140.1, "PBEsol": 127.2, "LDA": 122.8, "HSE06": 152.9}, "polarisation_uC_per_cm2": {"r²SCAN+rVV10": 62.8, "r²SCAN": 64.9, "PBEsol": 62.9, "LDA": 61.9}, "steepest_slope_as_a_field_there_and_back_MV_per_cm": {"r²SCAN+rVV10": [16.1, 17.6], "r²SCAN": [17.1, 18.3], "PBEsol": [16.5, 18.3], "LDA": [16.6, 18.8]}, "reversed_state's_energy_meV_per_formula_unit": {"r²SCAN+rVV10": 0.7, "r²SCAN": 1.2, "PBEsol": 0.9, "LDA": 0.4}, "r²SCAN+rVV10": {"anions'_mean_travel_against_the_cations_A": 0.658, "effective_charge_of_an_anion_over_that_travel_e": -2.11, "images": {"charge_switched_uC_per_cm2": [0.0, 7.5, 17.6, 30.7, 47.4, 67.6, 83.8, 97.9, 109.2, 118.5, 125.6], "energy_meV_per_formula_unit": [0.0, 7.8, 35.4, 78.4, 115.3, 128.2, 114.9, 74.3, 32.7, 8.0, 0.7], "largest_force_left_eV_per_A": 0.07}}, "top": {"r²SCAN+rVV10": {"a_b_c_A": [5.27, 4.927, 5.092], "volume_per_cation_site_A3": 33.05, "by_element": {"Pb": {"coordination": 5.4, "bond_A": 2.41, "bader_charge_e": 1.35}, "Hf": {"coordination": 6.1, "bond_A": 2.113, "bader_charge_e": 2.71}, "O": {"coordination": 3.1, "bond_A": 2.113, "bader_charge_e": -1.35}}, "mean_anion_shifts_from_fluorite_A": {"tetragonal_along_a": 0.361, "polar_along_c": 0.629, "antipolar_along_c": 0.624}}, "gap_eV": {"r²SCAN+rVV10": 3.28, "HSE06": 4.01}}}}, "easiest_uniform_route": {"r²SCAN+rVV10": "with the layers changing roles", "r²SCAN": "with the layers changing roles", "LDA": "with the layers changing roles", "HSE06": "with the layers changing roles"}, "lowest_free_path_found": {"search": "PET-MAD relaxed 8 paths, towards 2 reversed states. The one that was kept, by its r²SCAN+rVV10 top, began as the route across the cation planes, taken by single rows of oxygen. It has 9 high summits in PET-MAD, of which r²SCAN+rVV10 refined 1.", "barrier_meV_per_formula_unit": {"r²SCAN+rVV10": 51.4, "r²SCAN": 56.3, "PBEsol": 50.4, "LDA": 48.2, "HSE06": 62.2}, "PET-MAD": {"deepest_well_on_the_way_under_both_polar_states_meV_per_formula_unit": 7}, "r²SCAN+rVV10": {"barrier_eV_per_cell": 1.64, "barrier_over_the_lowest_uniform_one": 0.75, "rows_of_oxygen_at_the_top": {"under a fifth of the way": 4, "on their way": 4, "over four fifths of the way": 0}}, "top": {"r²SCAN+rVV10": {"a_b_c_A": [5.268, 4.965, 5.116], "volume_per_cation_site_A3": 33.46, "by_element": {"Pb": {"coordination": 5.3, "bond_A": 2.414, "bader_charge_e": 1.35}, "Hf": {"coordination": 6.4, "bond_A": 2.121, "bader_charge_e": 2.71}, "O": {"coordination": 3.2, "bond_A": 2.124, "bader_charge_e": -1.36}}, "mean_anion_shifts_from_fluorite_A": {"tetragonal_along_a": 0.354, "polar_along_c": 0.461, "antipolar_along_c": 0.466}}, "gap_eV": {"r²SCAN+rVV10": 3.17, "HSE06": 3.89}}}, "changes": {"from": "HfO2, stress-free", "the barrier to uniform reversal with the layers changing roles, in meV per formula unit": "Not compared, as the two cases' bands pass by different structures halfway.", "the barrier to uniform reversal across the cation planes, in meV per formula unit": {"r²SCAN+rVV10": -39.3, "r²SCAN": -41.9, "PBEsol": -43.3, "LDA": -43.4, "HSE06": -47.2, "methods_agree_on_the_sign": "yes"}, "the barrier on the lowest free path found, in meV per formula unit": {"r²SCAN+rVV10": -9.5, "PBEsol": -9.6, "LDA": -11.5, "methods_agree_on_the_sign": "yes"}, "the polarisation that reverses across the cation planes, in μC/cm²": {"r²SCAN+rVV10": -5.4, "r²SCAN": -4.4, "PBEsol": -4.8, "LDA": -5.5, "methods_agree_on_the_sign": "yes"}}, "r²SCAN+rVV10_structure_at_the_top_with_the_layers_changing_roles": {"cell_A": [[10.404, 0.0, 0.0], [0.0, 10.222, 0.0], [0.0, 0.0, 10.219]], "fractional_positions": {"Pb": "0.9942 0.9895 0.0109; 0.2680 0.4929 0.2691; 0.4891 0.4905 0.5094", "Hf": "0.0037 0.0113 0.5221; 0.9873 0.2564 0.2755; 0.9911 0.2751 0.7835; 0.0203 0.4973 0.0361; 0.0044 0.4977 0.5177; 0.9840 0.7569 0.2844; 0.0089 0.7420 0.7585; 0.2257 0.9822 0.2665; 0.2467 0.9994 0.7649; 0.2422 0.2282 0.0032; 0.2454 0.2594 0.5354; 0.2386 0.5093 0.7754; 0.2726 0.7560 0.0273; 0.2444 0.7616 0.5275; 0.5123 0.0056 0.0186; 0.5068 0.0019 0.5349; 0.5164 0.2354 0.2641; 0.4913 0.2648 0.7791; 0.5158 0.5187 0.0104; 0.4882 0.7736 0.2804; 0.4912 0.7437 0.7579; 0.7412 0.9961 0.2844; 0.7472 0.0242 0.7679; 0.7537 0.2630 0.0274; 0.7587 0.2663 0.5317; 0.7345 0.5026 0.2786; 0.7508 0.5195 0.7758; 0.7569 0.7550 0.0323; 0.7577 0.7642 0.5381", "O": "0.1549 0.0968 0.1208; 0.0990 0.1191 0.3742; 0.1598 0.1088 0.6193; 0.1108 0.1342 0.8673; 0.1079 0.3499 0.1446; 0.1321 0.3713 0.4141; 0.1002 0.3808 0.6533; 0.1458 0.3741 0.8997; 0.1782 0.5991 0.1019; 0.0859 0.6200 0.3825; 0.1384 0.6294 0.6363; 0.0858 0.6057 0.8727; 0.1215 0.8444 0.1593; 0.1257 0.8750 0.4029; 0.1025 0.8797 0.6438; 0.1683 0.8550 0.8802; 0.4018 0.1585 0.1229; 0.3646 0.2464 0.3832; 0.4061 0.1373 0.6354; 0.3542 0.1169 0.8820; 0.3404 0.3695 0.6729; 0.3967 0.3702 0.9275; 0.4276 0.6567 0.1243; 0.3336 0.6899 0.3728; 0.3744 0.6378 0.6417; 0.3560 0.6241 0.8869; 0.3606 0.8988 0.1437; 0.3792 0.9356 0.3954; 0.3589 0.8821 0.6456; 0.4258 0.8699 0.9010; 0.6538 0.1275 0.1425; 0.5891 0.0983 0.3804; 0.6564 0.1206 0.6239; 0.5988 0.1400 0.8888; 0.5829 0.3817 0.1458; 0.6471 0.3533 0.3862; 0.6132 0.3676 0.6577; 0.6507 0.3977 0.9008; 0.6759 0.6036 0.1155; 0.5841 0.6165 0.3493; 0.6436 0.6321 0.6392; 0.6067 0.6460 0.8863; 0.6052 0.8762 0.1462; 0.6357 0.8627 0.4032; 0.6088 0.8793 0.6572; 0.6914 0.9115 0.9163; 0.8979 0.1511 0.1320; 0.8431 0.1378 0.3883; 0.9100 0.1512 0.6345; 0.8425 0.1639 0.8751; 0.8514 0.3920 0.1500; 0.8873 0.3876 0.3995; 0.8549 0.3963 0.6508; 0.8960 0.4110 0.8982; 0.9230 0.6472 0.1255; 0.8305 0.6450 0.3836; 0.8970 0.6407 0.6276; 0.8468 0.6851 0.8687; 0.8486 0.8761 0.1664; 0.8827 0.8886 0.4122; 0.8607 0.8918 0.6690"}}, "run_times": ["tighter r²SCAN+rVV10 relaxations of the phases in our DFT code, 15 runs (93 atoms): 105 to 389 s each on 8 vCPUs (Intel Xeon).", "one route's r²SCAN+rVV10 relaxations and elastic bands in our DFT code, with starts and steps from PET-MAD, 3 runs (93 atoms): 831 to 3,792 s each on 8 vCPUs (AMD EPYC, Intel Xeon).", "a search for paths with PET-MAD, and its r²SCAN+rVV10 saddles in our DFT code, 2 runs (93 atoms): 3,970 to 6,280 s each on 8 vCPUs (Intel Xeon).", "r²SCAN+rVV10 single points in our DFT code, with a search for lower electronic states and Bader charges (93 atoms): 3,445 s on 8 vCPUs (Intel Xeon).", "the phases, bands and saddle relaxed again in r²SCAN, in our DFT code, with steps from PET-MAD (93 atoms): 3,156 s on 8 vCPUs (Intel Xeon).", "tighter r²SCAN relaxations of the phases in our DFT code (93 atoms): 673 s on 8 vCPUs (Intel Xeon).", "r²SCAN single points in our DFT code, with a search for lower electronic states (93 atoms): 1,413 s on 8 vCPUs (Intel Xeon).", "the phases, bands and saddle relaxed again in PBEsol, in our DFT code, with steps from PET-MAD (93 atoms): 1,671 s on 8 vCPUs (Intel Xeon).", "tighter PBEsol relaxations of the phases in our DFT code (93 atoms): 791 s on 8 vCPUs (Intel Xeon).", "PBEsol single points in our DFT code, with a search for lower electronic states (93 atoms): 244 s on 8 vCPUs (Intel Xeon).", "the phases, bands and saddle relaxed again in LDA, in our DFT code, with steps from PET-MAD (93 atoms): 1,446 s on 8 vCPUs (AMD EPYC).", "tighter LDA relaxations of the phases in our DFT code (93 atoms): 220 s on 8 vCPUs (Intel Xeon).", "LDA single points in our DFT code, with a search for lower electronic states (93 atoms): 302 s on 8 vCPUs (Intel Xeon).", "HSE06 single points in our DFT code, with a search for lower electronic states (93 atoms): 2,388 s on 16 vCPUs (AMD EPYC).", "r²SCAN+rVV10 single points in our DFT code, with a search for lower electronic states and Berry phases (93 atoms): 2,377 s on 8 vCPUs (Intel Xeon).", "r²SCAN single points in our DFT code, with a search for lower electronic states and Berry phases (93 atoms): 7,022 s on 8 vCPUs (Intel Xeon).", "PBEsol single points in our DFT code, with a search for lower electronic states and Berry phases (93 atoms): 804 s on 8 vCPUs (Intel Xeon).", "LDA single points in our DFT code, with a search for lower electronic states and Berry phases (93 atoms): 702 s on 8 vCPUs (Intel Xeon).", "r²SCAN+rVV10 single points in our DFT code, with a search for lower electronic states, 2 runs (93 atoms): 159 to 205 s each on 16 vCPUs (AMD EPYC).", "HSE06 single points in our DFT code, with a search for lower electronic states (93 atoms): 15 s on one H100."]}